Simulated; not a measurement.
{"formula": "CuCo2F9", "space_group": "C2", "property": "altermagnetism and spin splitting", "method": {"name": "r²SCAN+U (U = 3 eV on Cu and 2.3 eV on Co)", "program": "dft", "known_error": "Its classing of a given order agreed with a second analysis for all 137 antiferromagnets in our tests, so it is as sure as the calculated order and structure."}, "notes": ["The remaining notes are on the crystal's structure and ground state.", "In our tests on five chlorides and bromides, the gap in r²SCAN with a U was up to 1.5 eV too narrow. We have tested no fluoride, whose gap may be several eV too narrow.", "r²SCAN+U can choose the wrong magnetic order, or give one to a crystal that really has none.", "Where Cu is beyond divalent, the gap and the moments can be false: r²SCAN with a U gave both to LaCuO₃, whose films are paramagnetic metals (Wang et al., arXiv:2504.07369, 2025).", "With a U, an order of the d orbitals can distort a crystal far more than it really does."], "structure": {"cell": {"a": 9.274, "b": 5.334, "c": 6.534, "beta": 90.36}, "sites": [["Cu", "2a", 0, 0, 0], ["Co", "4c", 0.1668, 0.5037, 0.3307], ["F", "2b", 0, 0.5158, 0.5], ["F", "4c", 0.0852, 0.2422, 0.1675], ["F", "4c", 0.0869, 0.7427, 0.1613], ["F", "4c", 0.1622, 0.9957, 0.8317], ["F", "4c", 0.2493, 0.2787, 0.508]], "relaxed_in": "r²SCAN+U (U = 3 eV on Cu and 2.3 eV on Co)", "starting_structure": "a calculated one, made by putting other elements into a structure from the Materials Project or the Crystallography Open Database and relaxing it with the learned potential PET-OMat"}, "values": {"is_altermagnet": false, "largest_spin_moment_within_a_sphere_μB": 3.05}, "ground_state": {"method": "r²SCAN+U", "program": "dft", "energy_above_hull_meV_per_atom": 23, "magnetic_order": "antiferromagnetic"}, "notes_on_the_results": {"notes": ["In the calculated order, spins are opposed in all of the Co–Cu pairs at 3.75 Å and in all at 3.78 Å. The real crystal's pattern can be another.", "It isn't an altermagnet, since a translation takes one spin's atoms to the other's, which makes the two spins' bands the same at every k-point. None of the orders that were searched is one.", "The remaining notes are on the crystal's structure and ground state.", "The crystal's relaxation began in space group P-3m1 with 12 atoms in the primitive cell, and didn't keep that symmetry."]}}